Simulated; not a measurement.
{"formula": "Cu0.875Ag0.125GaS2", "space_group": "I-42d", "property": "random alloy", "of": {"alloy": "Cu1-xAgxGaS2", "x": 0.125}, "method": {"name": "r²SCAN on a special quasirandom cell of 128 atoms, at 0 K and without the entropy of mixing; the gap is HSE06's without spin–orbit coupling, self-consistent on one k-point, plus what a dense mesh adds in the end members, and with degenerate band edges averaged", "program": "The DFT code, and icet 4.0 for the arrangement", "known_error": "In our tests on 14 alloys of tetrahedral semiconductors, the gap (with spin–orbit coupling, where that was calculated) was on average 0.2 eV narrower than the measured one (mostly at low temperature); and six alloys' interaction parameters lay on average 0.03 eV from those fitted to phase diagrams, usually above."}, "notes": ["In our tests two codes' mixing energies differed by up to 1.3 meV per atom, which here would be 0.05 eV in the interaction parameter.", "The cell holds only 4 Ag atoms, so it is a rough stand-in for a random alloy, above all for the bowing.", "The distances are means over each shared site's 4 nearest atoms.", "The formation energy is relative to fcc Ag, fcc Cu, α-Ga and orthorhombic S₈."], "values": {"band_gap_eV": 2.11, "band_gap_with_spin_orbit_eV": 2.1, "gap_type": "direct", "valence_top_at": "Γ", "conduction_bottom_at": "Γ", "bowing_at_this_x_eV": 0.43, "end_members_gaps_in_this_structure_eV": {"CuGaS2": 2.15, "AgGaS2": 2.25}, "mixing_energy_meV_per_atom": 6.1, "interaction_parameter_eV_per_shared_site": 0.221, "formation_energy_eV_per_atom": -0.696, "density_g_per_cm3": 4.45, "volume_Å3_per_atom": 18.94, "volume_above_vegards_law_percent": 0.0, "mean_nearest_neighbour_distances_Å": {"Cu–S": 2.3, "Ag–S": 2.49}}, "structure": {"cell": {"a": 5.362, "c": 10.536}, "sites": [[{"Cu": 0.875, "Ag": 0.125}, "4a", 0, 0, 0], ["Ga", "4b", 0, 0, 0.5], ["S", "8d", 0.2549, 0.25, 0.125]], "relaxed_in": "r²SCAN", "starting_structure": "one between the relaxed CuGaS2 and AgGaS2, both begun in the structure of CuGaS2, which is a measured one from the Crystallography Open Database"}, "ground_state": {"method": "r²SCAN", "program": "dft", "energy_above_hull_meV_per_atom": 6}, "notes_on_the_results": {"notes": ["The structure is the supercell's average, in CuGaS2's symmetry, and the atoms lie up to 0.20 Å from its sites. A learned potential took the relaxation's first steps, and DFT finished it."]}, "run_times": {"this_property": ["r²SCAN single point, 2 runs (8 atoms): 7 s (75 k-points, spin-polarised) and 12 s (245 k-points) on 4 vCPUs.", "r²SCAN relaxation (8 atoms, 75 k-points, 4 steps): 6 s on 4 vCPUs (AMD EPYC 9R45).", "r²SCAN single point with band energies, 2 runs (8 atoms, 75 k-points): 4 s (bands at 3 k-points) and 11 s (bands at 61 k-points) on 4 vCPUs (AMD EPYC).", "The learned potential PET-MAD, first guess at the structure, which DFT may not use (8 atoms): 11 s on 4 vCPUs (AMD EPYC).", "r²SCAN single point, 5 runs (8 atoms): from 7 s (75 k-points, spin-polarised) to 10 s (128 k-points) on 4 vCPUs (AMD EPYC), summing to 40 s.", "r²SCAN relaxation, 2 runs (8 atoms, 75 k-points, 5 steps): 9 s each on 4 vCPUs (AMD EPYC).", "r²SCAN relaxation (128 atoms, 2×2×2 k-mesh, 4 steps): 2.5 min on 16 vCPUs (AMD EPYC).", "r²SCAN single point with band energies, 4 runs (8 atoms): from 4 s (16 k-points, bands at 2 k-points) to 10 s (75 k-points, bands at 38 k-points) on 4 vCPUs (AMD EPYC), summing to 26 s.", "r²SCAN single point with band energies (128 atoms, 1 k-point, bands at 1 k-point): 28 s on 16 vCPUs (AMD EPYC).", "The learned potential PET-MAD, relaxations of the shaken end members, with the choice of their supercell (128 atoms): 79 s on 4 vCPUs (Intel Xeon).", "HSE06 single point with band energies, 4 runs (8 atoms, bands at 2 k-points): from 14 s (16 k-points) to 20 s (5×5×5 k-mesh) on 16 vCPUs (AMD EPYC), summing to 68 s.", "icet and the learned potential PET-MAD, search for a special quasirandom structure, and its relaxation to start DFT from (128 atoms): 54 s on 4 vCPUs (Intel Xeon).", "r²SCAN+SOC single point with band energies, 2 runs (8 atoms, 16 k-points, bands at 2 k-points): 9 to 10 s each on 4 vCPUs (AMD EPYC).", "HSE06 single point with unfolded bands (128 atoms, 1 k-point, bands at 1 k-point): 24 min on 32 vCPUs (AMD EPYC).", "Together these used 14 vCPU-hours.", "Its runs, timed or not, include those on its pure end members."]}}